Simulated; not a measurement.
{"formula": "CrCm2SbO7", "space_group": "Imma", "property": "electric field gradients and quadrupole couplings", "method": {"name": "r²SCAN+U (U = 1 eV on Cr)", "program": "dft", "known_error": "In our tests on 74 crystals, none a known magnet or with a U, 83 quadrupole couplings lay typically 10% from the measured ones, but small ones can be far off, and in four salts with nearly degenerate d orbitals Fe's Mössbauer splittings were mostly 1.6 to 3 times too large."}, "notes": ["The gradients are for atoms at rest. Vzz is the tensor's principal value of largest size. A coupling is the size of eQVzz/h, for the isotope's tabulated quadrupole moment Q (Stone, IAEA, INDC(NDS)-0833, 2021). A site's number counts its element's sites in the structure's order.", "Spin–orbit coupling is left out, which can move the gradients at and beside Cm and Sb. In our tests it moved some heavy elements' by next to nothing, and Bi's in Bi₂Se₃ by over half.", "The gradients are those of the magnetic state, whose order, uneven filling of the orbitals or slight distortion can give a site a gradient or an asymmetry that the structure's symmetry forbids. Where it makes a site's atoms differ, the largest is given. An NQR line leaves out the hyperfine field of that order, which would split it.", "The remaining notes are on the crystal's structure and ground state.", "Nearly all the compounds of Cm from which the hull is built are copies of like elements' compounds, so a missing competing phase is likelier than usual.", "In our tests on oxides, the gap in r²SCAN with a U missed measured ones by 0.5 eV on average, and was about as often too wide as too narrow.", "r²SCAN+U can choose the wrong magnetic order, or give one to a crystal that really has none."], "caution": "Some of these results are doubtful; see the notes after them.", "values": {"sites": {"Cr": {"Vzz_1e21_V_per_m2": -3.52, "asymmetry": 0.61, "isotope": "53Cr", "quadrupole_coupling_size_MHz": 12.8, "highest_NQR_line_MHz": 6.77}, "Cm1": {"Vzz_1e21_V_per_m2": null}, "Cm2": {"Vzz_1e21_V_per_m2": null}, "Sb": {"Vzz_1e21_V_per_m2": 11.9, "asymmetry": 0.24, "Vzz_axis": "at 85° to its shortest bond (to O)", "isotope": "121Sb", "quadrupole_coupling_size_MHz": 156, "highest_NQR_line_MHz": 46.2}, "O1": {"Vzz_1e21_V_per_m2": -3.6, "asymmetry": 0.81, "isotope": "17O", "quadrupole_coupling_size_MHz": 2.23, "highest_NQR_line_MHz": 0.608}, "O2": {"Vzz_1e21_V_per_m2": 6.93, "asymmetry": 0.95, "isotope": "17O", "quadrupole_coupling_size_MHz": 4.29, "highest_NQR_line_MHz": 1.14}, "O3": {"Vzz_1e21_V_per_m2": 0.26, "asymmetry": 0.39, "isotope": "17O", "quadrupole_coupling_size_MHz": 0.16, "highest_NQR_line_MHz": 0.047}, "O4": {"Vzz_1e21_V_per_m2": 7.59, "asymmetry": 0.59, "isotope": "17O", "quadrupole_coupling_size_MHz": 4.7, "highest_NQR_line_MHz": 1.33}}}, "structure": {"cell": {"a": 7.341, "b": 7.38, "c": 10.346}, "sites": [["Cr", "4c", 0.25, 0.25, 0.25], ["Cm", "4a", 0, 0, 0], ["Cm", "4d", 0.25, 0.25, 0.75], ["Sb", "4b", 0, 0, 0.5], ["O", "4e", 0, 0.25, 0.166], ["O", "4e", 0, 0.25, 0.5765], ["O", "4e", 0, 0.25, 0.8728], ["O", "16j", 0.1993, 0.0427, 0.3746]], "relaxed_in": "r²SCAN+U (U = 1 eV on Cr)", "starting_structure": "a guess, made by putting other elements into another crystal's structure, with its cell estimated from like compounds, by learned potentials and a fit to DFT's volumes"}, "ground_state": {"method": "r²SCAN+U", "program": "dft", "energy_above_hull_meV_per_atom": 2, "magnetic_order": "ferrimagnetic"}, "notes_on_the_results": {"notes": ["In 10²¹ V/m², Vzz comes out as −41.8 (asymmetry 0.62) at Cm1 and −56.2 (asymmetry 0.26) at Cm2. That isn't given as a value, since the f shell may be partly filled, and this calculation can't be relied on for which of its orbitals are filled.", "By Löwdin's projections, Sb's p orbital along the axis of Vzz holds 0.58 electrons, and the two across it 0.59 each on average. These counts move charge from anions to cations, so they compare only between sites with like neighbours, and to about 0.03 electron. In our tests an imbalance of under 0.2 electron followed the gradient poorly.", "Where the asymmetry is near 1, Vzz's sign and axis say little.", "The remaining notes are on the crystal's structure and ground state.", "In rougher runs, whose k-points may differ, another magnetic order lies only 2.6 meV per Cr or Cm atom above the one that is given, and has a gap in r²SCAN+U that is about 0.4 eV wider."]}, "run_times": {"this_property": ["r²SCAN+U single point with electric field gradients (22 atoms, 144 k-points, spin-polarised): 3.2 min on 16 vCPUs (Intel Xeon).", "r²SCAN+U single point (22 atoms, 144 k-points, spin-polarised): 2.9 min on 16 vCPUs (Intel Xeon).", "Together these used 98 vCPU-minutes."]}}